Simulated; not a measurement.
{"formula": "HgZnTe2", "space_group": "P-4m2", "property": "refractive index and optical absorption", "method": {"name": "r²SCAN+rVV10 by independent particles, moved to HSE06's gap, without excitons, local fields, phonons or spin–orbit coupling", "program": "dft", "known_error": "In our tests on 54 crystals with direct gaps over 1.2 eV, it missed the refractive index measured below the gap by 3% on average, while Abbe numbers were about a quarter too high, and absorption near the edge was often only half the measured."}, "notes": ["If p, d or f levels of Hg and Te form a band edge, spin–orbit coupling mixes them, which can shrink the spread between polarisations.", "The remaining notes are on the crystal's structure and ground state.", "The ground state's two gaps alone don't show whether spin–orbit coupling has inverted the bands.", "Without spin–orbit coupling, a narrow gap in r²SCAN+rVV10 of a compound of Sb, Te, Hg or Tl can be too wide as well as too narrow.", "With spin–orbit coupling a gap in r²SCAN+rVV10 is usually too narrow, unless the bands are inverted, so it needn't be nearer the real one than the gap without."], "caution": "Some of these results are doubtful; see the notes after them.", "values": {"refractive_index_at_long_wavelengths": 3.07, "electronic_permittivity": 9.45, "refractive_index_at_589_nm": 3.52, "refractive_index_at_589_nm_by_polarisation": {"across c": 3.51, "along c": 3.54}, "birefringence_at_long_wavelengths": 0.003, "birefringence_at_589_nm": 0.034, "abbe_number": null, "onset_of_direct_absorption_at_1_per_μm_eV": 1.02, "onset_above_band_gap_eV": 0.05, "onset_of_direct_absorption_at_10_per_μm_eV": 2.24, "direct_absorption_at_589_nm_per_μm": 7.4, "efficiency_of_an_ideal_solar_cell_0.5_μm_thick_by_direct_absorption_percent": 28.8}, "structure": {"cell": {"a": 4.439, "c": 6.341}, "sites": [["Hg", "1a", 0, 0, 0], ["Zn", "1c", 0.5, 0.5, 0.5], ["Te", "2g", 0, 0.5, 0.2717]], "relaxed_in": "r²SCAN+rVV10", "starting_structure": "a calculated one from the Materials Project"}, "ground_state": {"method": "r²SCAN+rVV10", "program": "dft", "energy_above_hull_meV_per_atom": 11, "magnetic_order": "none"}, "notes_on_the_results": {"notes": ["Every transition is moved up by 0.46 eV, which makes the least direct gap 0.97 eV, as in HSE06. That is also its band gap.", "The transition across r²SCAN+rVV10's least direct gap, at Γ, is allowed: its Kane energy 2|p|²/m is 8.24 eV, as a mean over polarisations (12 across c and 0.00 along c). That is summed over the 2 transitions within about 0.03 eV of the lowest.", "Some polarisation reaches 1 per μm at 0.99 eV, and at 1.22 eV all of them do, a spread of 0.23 eV. By axis, it is first reached at 0.99 eV across c and 1.22 eV along c.", "Up to 8 eV, the mean ε₂, smoothed, has peaks of 11 at 2.9 eV, 11 at 4.4 eV and 13 at 5.2 eV.", "Light of 589 nm lies above the direct gap, so the index there is the real part of a complex one, which we haven't tested and which can change fast with the wavelength. The mean index rises by 0.5441 from 656 to 486 nm, for an Abbe number of 4.6, which doesn't count, since the crystal absorbs at or near those wavelengths.", "Sunlight (AM1.5G) offers 49.9 mA/cm² above the band gap of 0.97 eV, of which a film 500 nm thick on a mirror, with no reflection at its front, absorbs 46.1. With only the radiative loss of a perfect absorber with that gap, a film's efficiency would be 28.8%.", "Spin–orbit coupling, which is left out, narrows the least direct gap by 0.30 eV, and may move the onsets by as much. The absorption at 589 nm could then be much stronger. A solar cell's efficiency could be far from this one.", "The onsets share the error of HSE06's gap. In our tests on 27 semiconductors to which it gave under 1 eV, HSE06 missed the measured gap by 0.2 eV on average.", "The remaining notes are on the crystal's structure and ground state.", "Another structure of this formula, one built by analogy in space group I-42d, lies 8 meV per atom below the crystal."]}, "run_times": {"this_property": ["HSE06 single point (4 atoms, 108 k-points): 11 s on 16 vCPUs (AMD EPYC).", "r²SCAN+rVV10 single point with independent-particle optics, 2 runs (4 atoms, 256 k-points): 16 s (1 k-point for the optics, 8 empty bands) and 72 s (23 empty bands) on 4 vCPUs (AMD EPYC).", "Together these used 8.8 vCPU-minutes."]}}